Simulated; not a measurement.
{"formula": "CsSbH2Br8", "space_group": "P-1", "property": "band gap", "method": {"name": "HSE06, without phonons or spin–orbit coupling, but for the values that name the coupling", "program": "dft", "known_error": "In our tests on 31 oxides and halides of Zn, Cd, Ga, In, Ge, Sn or Sb, HSE06's gap was nearly always narrower than the measured one, by 0.55 eV on average."}, "notes": ["The change that spin–orbit coupling makes to the gap is from HSE06 made self-consistent with it.", "Coordinates of k are in the reciprocal axes of the conventional cell."], "structure": {"cell": {"a": 6.689, "b": 6.887, "c": 9.798, "alpha": 72.55, "beta": 79, "gamma": 64.55}, "sites": [["Cs", "1a", 0, 0, 0], ["Sb", "1b", 0, 0, 0.5], ["H", "2i", 0.297, 0.2673, 0.2163], ["Br", "2i", 0.2232, 0.2392, 0.458], ["Br", "2i", 0.2289, 0.7267, 0.7144], ["Br", "2i", 0.2892, 0.765, 0.3345], ["Br", "2i", 0.3285, 0.3157, 0.06]], "relaxed_in": "r²SCAN+rVV10", "starting_structure": "a calculated one from the Alexandria database"}, "values": {"band_gap_eV": 2.0, "gap_type": "direct", "valence_top_at": "Γ", "conduction_bottom_at": "Γ", "least_direct_gap_eV": 2.0, "band_gap_with_spin_orbit_eV": 1.97, "least_direct_gap_with_spin_orbit_eV": 1.97}, "ground_state": {"method": "r²SCAN+rVV10", "program": "dft", "energy_above_hull_meV_per_atom": 36, "band_gap_eV": 1.29, "band_gap_with_spin_orbit_eV": 1.28, "magnetic_order": "none"}, "notes_on_the_results": {"notes": ["The valence bands are as high at a point near k = (0.11, 0.11, 0.08), to within 0.01 eV."]}, "run_times": {"this_property": ["HSE06 single point with band energies (12 atoms, 48 k-points, bands at 6 k-points): 16 s on 32 vCPUs (Intel Xeon).", "HSE06 single point with band energies (12 atoms, 12 k-points, bands at 1 k-point): 5 s on 16 vCPUs (AMD EPYC).", "HSE06+SOC single point with band energies (12 atoms, 12 k-points, bands at 1 k-point): 66 s on 16 vCPUs (Intel Xeon).", "Together these used 27 vCPU-minutes."]}}